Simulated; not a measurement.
{"material": "ErSi on 3C-SiC(110)", "family": "contacts to silicon carbide", "design": {"semiconductor": "3C-SiC", "face": "(110)", "contact": "ErSi"}, "name": "ErSi on 3C-SiC(110)", "semiconductor": "3C-SiC", "semiconductor_face": "(110)", "contact": "ErSi", "contact_structure": "CrB type", "contact_space_group": "Cmcm", "spin": "none, so any magnetic order is left out", "terminating_element": null, "segregated_element": null, "method": "Periodic cells of alternating semiconductor and contact, each with two interfaces and its own orientation of the contact, which takes the strain. The learned potential PET-MAD chose each cell's endings and arrangement. Our DFT code then relaxed all but the semiconductor's middle in r²SCAN (PAW, 480 eV). A barrier joins r²SCAN's Fermi level to the bulk's HSE06 band edges through the electrostatic potential in that middle, with spin–orbit coupling in the valence edge. It and the interface energy are means of the cell's two interfaces. The interface energy is against the bulk semiconductor and the strained contact, whose strain energy is the learned potential's, at the chemical potentials given, which are in the middle of any range that is left free, and against the pure element for any added atoms. That with no reservoir has each cell at the potentials that favour it least, of those that the two crystals allow. A relaxation has settled once its forces are under 0.12 eV/Å and the next step promises under 0.03 eV, or once they are under 0.35 eV/Å and two steps have gained under 0.03 eV.", "check_against_measurements": {"summary": "This method failed its comparison with measurements on such contacts. Against 8 published barriers of cleanly laid or reacted contacts on bare 6H-SiC, it was 0.39 eV off (root mean square), and 0.18 eV too high on average. Seven more, on oxygen-covered 3C-SiC, were 0.71 eV too low. Over all 15, the difference between two contacts was 0.51 eV off, which is worse than the 0.41 eV of predicting none, and had the right sign in only 12 of 23 pairs that differ by 0.2 eV or more. Most compounds, and interface energies, are unchecked. The calculated gaps are 0.11 to 0.14 eV under the measured ones in Hara's thesis (Kyoto University). So these values are this method's, and aren't known to be a real contact's.", "properties": {}}, "known_limit": "Where our DFT code holds a lanthanide's 4f shell in the core, it uses pslibrary's PAW files with an added f projector. That projector was set by agreement with VASP, so a repeat in VASP isn't wholly independent.", "notes": ["with one cell, the barrier is that of the arrangement found, and another search could give a different one", "the 4f electrons of Er are held in the core, as for a trivalent atom", "every interface is clean and at 0 K; the search lets the outer 3 to 4 Å of each crystal mix, which for a reactive metal can take up most or all of the contact, as that may be only 11 Å thick", "the search is short and can miss the lowest arrangement, and the barriers have no image lowering or band bending", "the k-mesh is shifted to leave out the zone's centre, so states at a band's very edge aren't sampled; a negative barrier means that the Fermi level lies in the band, and its size is rough", "VASP supplied the band edges' small steps from the k-mesh to the true extrema, and the spin–orbit shift", "the learned potential was given Y in place of Er"], "electron_barrier_eV": 0.51, "hole_barrier_eV": 1.71, "hse06_band_gap_eV": 2.22, "interface_energy_J_per_m2": 2.05, "interface_energy_with_no_reservoir_J_per_m2": 2.27, "values_are": "means over the cells", "cells_without_a_result": 0, "barrier_standard_error_eV": 0.37, "barrier_standard_error_is": "from the difference between a cell's two interfaces", "chemical_potentials_against_the_elements_eV": {"Si": -0.36, "C": -0.36, "Er": -1.45}, "cells": [{"contact_face": "(110)", "contact_strains_percent": [-0.6, -5.0], "area_angstrom2": 40.2, "formula": "C37Er16Si50", "electron_barrier_eV": 0.51, "hole_barrier_eV": 1.71, "interface_energy_J_per_m2": 2.05, "rough_electron_barriers_at_the_semiconductors_upper_and_lower_faces_from_the_field_in_its_middle_eV": [0.89, 0.14], "k_mesh": [6, 4, 1], "largest_force_eV_per_angstrom": 0.1, "relaxation_settled": true, "thickest_mixed_layer_angstrom": 0.0, "contact_atoms": 28, "contact_atoms_over_3.6_angstrom_from_the_semiconductors": 20, "structure_from_the_learned_potential": {"lattice_angstrom": [[3.079, 4.354, 0.0], [-6.157, 4.354, 0.0], [-1.027, -1.44, 34.414]], "species": ["Si", "Si", "Si", "Si", "Er", "Er", "Er", "Er", "Si", "C", "C", "Si", "Si", "C", "Si", "Si", "C", "C", "Si", "Si", "C", "Si", "C", "Si", "C", "Si", "C", "Si", "C", "Si", "C", "Si", "C", "Si", "C", "Si", "C", "Si", "C", "Si", "C", "Si", "C", "Si", "C", "Si", "C", "Si", "C", "Si", "C", "Si", "C", "Si", "C", "Si", "C", "Si", "C", "Si", "C", "Si", "C", "Si", "C", "Si", "C", "Si", "Si", "C", "C", "Si", "C", "C", "Si", "C", "C", "Si", "Si", "Si", "C", "Si", "C", "Er", "Er", "Er", "Er", "Si", "Si", "Si", "Si", "Er", "Er", "Er", "Er", "Si", "Si", "Si", "Si", "Er", "Er", "Er", "Er"], "cartesian_positions_angstrom": [[-2.84, 4.584, -12.756], [0.146, 2.464, -12.699], [-5.228, 4.563, -12.273], [-2.226, 2.342, -12.133], [-3.577, 6.747, -11.092], [-0.644, 4.584, -10.767], [-0.572, 1.154, -10.005], [-3.798, 3.802, -9.857], [-1.971, 6.074, -8.621], [-3.087, 7.671, -8.608], [-0.076, 3.294, -8.534], [1.513, 2.246, -8.442], [-1.841, 2.619, -8.164], [-1.56, 1.113, -6.984], [-6.154, 4.348, -7.008], [-0.009, 4.359, -6.987], [-4.592, 5.395, -6.951], [-1.536, 5.454, -6.887], [-3.008, 4.321, -6.832], [-1.549, 6.545, -5.379], [-3.079, 3.238, -5.337], [-4.615, 6.525, -5.393], [-3.09, 7.635, -5.432], [-1.526, 2.168, -5.379], [0.006, 3.266, -5.419], [-3.079, 4.354, -3.848], [-1.539, 5.442, -3.848], [-6.157, 4.354, -3.848], [-4.618, 5.442, -3.848], [0.0, 4.354, -3.848], [-1.539, 1.088, -3.848], [-1.539, 6.531, -2.309], [-3.079, 3.265, -2.309], [-4.618, 6.531, -2.309], [-3.079, 7.619, -2.309], [-1.539, 2.177, -2.309], [0.0, 3.265, -2.309], [-3.079, 4.354, -0.77], [-1.539, 5.442, -0.77], [-6.157, 4.354, -0.77], [-4.618, 5.442, -0.77], [0.0, 4.354, -0.77], [-1.539, 1.088, -0.77], [-1.539, 6.531, 0.77], [-3.079, 3.265, 0.77], [-4.618, 6.531, 0.77], [-3.079, 7.619, 0.77], [-1.539, 2.177, 0.77], [0.0, 3.265, 0.77], [-3.079, 4.354, 2.309], [-1.539, 5.442, 2.309], [-6.157, 4.354, 2.309], [-4.618, 5.442, 2.309], [0.0, 4.354, 2.309], [-1.539, 1.088, 2.309], [-1.539, 6.531, 3.848], [-3.079, 3.265, 3.848], [-4.618, 6.531, 3.848], [-3.079, 7.619, 3.848], [-1.539, 2.177, 3.848], [0.0, 3.265, 3.848], [-3.084, 4.36, 5.383], [-1.539, 5.442, 5.384], [-6.151, 4.352, 5.414], [-4.616, 5.453, 5.391], [-0.0, 4.348, 5.388], [-1.541, 1.079, 5.38], [-1.54, 6.55, 6.903], [-1.548, 2.164, 6.911], [-3.07, 3.26, 6.916], [-0.012, 3.236, 6.919], [-4.606, 6.522, 6.975], [-3.077, 7.627, 6.986], [1.515, 5.4, 8.399], [-3.107, 4.37, 8.436], [-1.553, 5.443, 8.448], [-4.606, 5.44, 8.45], [-0.0, 4.324, 8.44], [0.021, 0.041, 8.58], [-1.587, 6.729, 9.82], [-3.082, 3.339, 10.004], [-1.922, 1.822, 10.05], [-2.942, 7.957, 10.328], [-4.398, 6.03, 10.733], [-1.102, 4.149, 11.243], [2.138, 4.903, 12.312], [-4.144, 2.945, 12.366], [0.543, 2.893, 13.452], [-2.583, 5.162, 13.518], [-1.802, 2.88, 14.054], [-4.912, 5.048, 14.135], [-3.321, 7.294, 15.349], [-0.228, 5.108, 15.273], [-0.206, 1.906, 16.381], [-3.268, 4.077, 16.381], [1.382, 4.146, 17.594], [-1.686, 6.316, 17.591], [-4.051, 6.257, 18.175], [-0.97, 4.069, 18.17], [-5.543, 4.148, 19.386], [-2.463, 1.948, 19.378], [0.632, 3.107, 20.486], [-2.417, 5.271, 20.435]]}, "structure_relaxed_in_r2scan": {"lattice_angstrom": [[3.079, 4.354, 0.0], [-6.157, 4.354, 0.0], [-1.079, -1.463, 34.231]], "species": ["Si", "Si", "Si", "Si", "Er", "Er", "Er", "Er", "Si", "C", "C", "Si", "Si", "C", "Si", "Si", "C", "C", "Si", "Si", "C", "Si", "C", "Si", "C", "Si", "C", "Si", "C", "Si", "C", "Si", "C", "Si", "C", "Si", "C", "Si", "C", "Si", "C", "Si", "C", "Si", "C", "Si", "C", "Si", "C", "Si", "C", "Si", "C", "Si", "C", "Si", "C", "Si", "C", "Si", "C", "Si", "C", "Si", "C", "Si", "C", "Si", "Si", "C", "C", "Si", "C", "C", "Si", "C", "C", "Si", "Si", "Si", "C", "Si", "C", "Er", "Er", "Er", "Er", "Si", "Si", "Si", "Si", "Er", "Er", "Er", "Er", "Si", "Si", "Si", "Si", "Er", "Er", "Er", "Er"], "cartesian_positions_angstrom": [[-2.791, 4.63, -12.707], [0.202, 2.486, -12.654], [-5.19, 4.565, -12.228], [-2.177, 2.354, -12.077], [-3.529, 6.755, -11.048], [-0.592, 4.611, -10.736], [-0.508, 1.171, -9.988], [-3.786, 3.858, -9.807], [-1.936, 6.092, -8.633], [-3.084, 7.697, -8.634], [-0.125, 3.266, -8.526], [1.51, 2.268, -8.467], [-1.898, 2.558, -8.187], [-1.586, 1.101, -6.961], [-6.162, 4.358, -7.01], [-0.03, 4.34, -6.986], [-4.597, 5.413, -6.96], [-1.541, 5.455, -6.886], [-3.013, 4.328, -6.853], [-1.548, 6.547, -5.385], [-3.084, 3.245, -5.341], [-4.616, 6.523, -5.399], [-3.091, 7.635, -5.43], [-1.538, 2.161, -5.376], [-0.003, 3.258, -5.413], [-3.079, 4.354, -3.848], [-1.539, 5.442, -3.848], [-6.157, 4.354, -3.848], [-4.618, 5.442, -3.848], [0.0, 4.354, -3.848], [-1.539, 1.088, -3.848], [-1.539, 6.531, -2.309], [-3.079, 3.265, -2.309], [-4.618, 6.531, -2.309], [-3.079, 7.619, -2.309], [-1.539, 2.177, -2.309], [0.0, 3.265, -2.309], [-3.079, 4.354, -0.77], [-1.539, 5.442, -0.77], [-6.157, 4.354, -0.77], [-4.618, 5.442, -0.77], [0.0, 4.354, -0.77], [-1.539, 1.088, -0.77], [-1.539, 6.531, 0.77], [-3.079, 3.265, 0.77], [-4.618, 6.531, 0.77], [-3.079, 7.619, 0.77], [-1.539, 2.177, 0.77], [0.0, 3.265, 0.77], [-3.079, 4.354, 2.309], [-1.539, 5.442, 2.309], [-6.157, 4.354, 2.309], [-4.618, 5.442, 2.309], [0.0, 4.354, 2.309], [-1.539, 1.088, 2.309], [-1.539, 6.531, 3.848], [-3.079, 3.265, 3.848], [-4.618, 6.531, 3.848], [-3.079, 7.619, 3.848], [-1.539, 2.177, 3.848], [0.0, 3.265, 3.848], [-3.084, 4.364, 5.387], [-1.539, 5.446, 5.386], [-6.153, 4.356, 5.418], [-4.618, 5.454, 5.394], [-0.0, 4.352, 5.392], [-1.542, 1.081, 5.379], [-1.538, 6.556, 6.907], [-1.547, 2.165, 6.912], [-3.068, 3.268, 6.92], [-0.016, 3.241, 6.918], [-4.613, 6.529, 6.975], [-3.079, 7.632, 6.992], [1.509, 5.405, 8.405], [-3.103, 4.388, 8.441], [-1.548, 5.461, 8.452], [-4.609, 5.458, 8.472], [-0.002, 4.311, 8.459], [0.018, 0.054, 8.589], [-1.566, 6.717, 9.853], [-3.068, 3.375, 10.025], [-1.923, 1.836, 10.057], [-2.94, 7.957, 10.358], [-4.328, 5.988, 10.743], [-1.107, 4.149, 11.211], [2.168, 4.867, 12.253], [-4.146, 2.947, 12.362], [0.54, 2.886, 13.395], [-2.572, 5.154, 13.48], [-1.799, 2.862, 14.038], [-4.918, 5.033, 14.135], [-3.323, 7.286, 15.301], [-0.219, 5.104, 15.235], [-0.203, 1.906, 16.346], [-3.26, 4.078, 16.329], [1.391, 4.151, 17.508], [-1.675, 6.33, 17.5], [-4.055, 6.242, 18.13], [-0.983, 4.044, 18.121], [-5.543, 4.136, 19.287], [-2.472, 1.94, 19.286], [0.62, 3.102, 20.381], [-2.411, 5.258, 20.327]]}}], "notes_on_the_results": {"notes": ["the search could add or remove atoms at the chemical potentials given, as if from a reservoir, and the interface energy includes what that gained; had the two crystals been their only source, with pure elements left over, the same cells would give 2.27 J/m², or less if those elements reacted in turn"]}, "run_times": ["structure search with the learned potential PET-MAD (103 atoms): 591 s on 16 vCPUs (AMD EPYC).", "r²SCAN relaxation in our DFT code (103 atoms): 53 s on 16 vCPUs (AMD EPYC).", "r²SCAN single point in our DFT code (103 atoms): 198 s on 16 vCPUs (Intel Xeon)."]}